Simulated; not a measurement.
{"formula": "Zr4TaRu5", "space_group": "P4/mmm", "property": "plasma frequency and Fermi velocity", "method": {"name": "r²SCAN", "program": "The DFT code and BoltzTraP2 26.3.1", "known_error": "In our tests on 28 metals, its plasma frequencies missed the measured ones by 13% in the median and were mostly too high, most of all in the magnets Fe and FeSn, at 1.7 and 2.6 times the measured."}, "notes": ["BoltzTraP2 interpolated the bands from 14309 irreducible k-points. The sums over the Fermi surface are at 300 K, without spin–orbit coupling. The plasma frequency is Drude's, unscreened. All electrons are taken to have one mean free path λ, which isn't calculated. Correlations that make electrons heavier are left out."], "values": {"plasma_frequency_eV": 4.12, "rms_fermi_velocity_1e5_m_per_s": 4.97, "resistivity_times_mean_free_path_1e-16_ohm_m2": 16.7, "lowest_plasma_frequency_eV": 3.64, "highest_plasma_frequency_eV": 4.34, "resistivity_times_mean_free_path_along_best_axis_1e-16_ohm_m2": 14.7, "resistivity_times_mean_free_path_along_worst_axis_1e-16_ohm_m2": 22.8}, "structure": {"cell": {"a": 3.236, "c": 16.208}, "sites": [["Zr", "2g", 0, 0, 0.1983], ["Zr", "2g", 0, 0, 0.3993], ["Ta", "1a", 0, 0, 0], ["Ru", "1d", 0.5, 0.5, 0.5], ["Ru", "2h", 0.5, 0.5, 0.0935], ["Ru", "2h", 0.5, 0.5, 0.2975]], "relaxed_in": "r²SCAN", "starting_structure": "a calculated one from the Alexandria database"}, "ground_state": {"method": "r²SCAN", "program": "dft", "energy_above_hull_meV_per_atom": 19, "magnetic_order": "none"}, "notes_on_the_results": {"notes": ["The plasma frequency is 4.34 eV in the ab plane and 3.64 along c, with a root mean square of 4.12. On their own k-mesh, these sums have 0.45 states per eV and atom at the Fermi level.", "The resistivity times λ is 14.7 × 10⁻¹⁶ Ω m² in the ab plane and 22.8 along c, with a harmonic mean of 16.7."]}, "run_times": {"this_property": ["r²SCAN single point with band energies (10 atoms, 288 k-points, bands at 56 k-points): 20 s on 4 vCPUs (AMD EPYC).", "r²SCAN single point with band energies, 29 runs (10 atoms, 288 k-points): from 10 s (bands at 128 k-points) to 33 s (bands at 1,044 k-points) on 16 vCPUs (AMD EPYC), summing to 12 min.", "BoltzTraP2, band interpolation and Boltzmann transport, 5 runs (10 atoms, 13 bands): from 5 s (56 irreducible k-points) to 34 s (1,965 irreducible k-points) on 4 vCPUs (AMD EPYC), summing to 69 s.", "BoltzTraP2, band interpolation and Boltzmann transport, 2 runs (10 atoms, 13 bands): 2.3 min (5,220 irreducible k-points) and 17 min (14,309 irreducible k-points) on 32 vCPUs.", "Together these used 13 vCPU-hours."]}}